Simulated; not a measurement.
{"formula": "WP2", "space_group": "Cmc2_1", "property": "optical response and colour of a metal", "method": {"name": "r²SCAN", "program": "dft", "known_error": "In our tests on 21 metals, its reflectance near 633 nm missed the measured one by 4 percentage points in the median, but by 19 to 28 in copper, TiN and AuAl₂, and in an earlier test by 38 in VN."}, "notes": ["The spectrum is that of independent particles, without local fields or spin–orbit coupling. The free electrons' damping isn't calculated, but taken as 0.1 eV. The transitions between bands are smeared by 0.1 eV, and their lifetimes, which would smooth peaks and dips, are left out.", "A reflectance is a flat surface's at normal incidence, and the colour is that of its mirror reflection in daylight. They and ε are means over polarisations. The film is free-standing and has that mean ε, and the sunlight is AM1.5G. The sphere is far smaller than the wavelength, and a value for a range is a mean over photon energy.", "The lowest plasmon is taken as the first energy at which ε₁ rises through zero with an ε₂ under 2, or under 5 if that zero is sharp.", "The remaining notes are on the crystal's structure and ground state.", "A real form can lie above another if it is made at high pressure or temperature. DFT can also misrank two forms, as r²SCAN puts rutile above anatase, and hcp Co above bcc."], "values": {"unscreened_plasma_energy_of_free_electrons_eV": 2.37, "least_unscreened_plasma_energy_over_polarisations_eV": 2.01, "polarisation_of_plasmon_and_onset": "along c", "lowest_plasmon_eV": null, "interband_onset_eV": 0.6, "reflectance_percent": {"450 nm": 45, "550 nm": 48, "633 nm": 46, "650 nm": 46}, "permittivity_at_633_nm": {"ε1": 19, "ε2": 15}, "interband_ε2": {"0.5 eV": 3.2, "0.75 eV": 8.1, "1 eV": 11, "1.25 eV": 12, "1.5 eV": 15, "2 eV": 15, "3 eV": 14, "5 eV": 20}, "colour_CIELAB": {"L*": 75, "a*": -3, "b*": 3, "C*": 4}, "sunlight_absorbed_by_an_opaque_piece_percent": 54, "daylight_through_a_10_nm_film_percent": 22, "width_of_hyperbolic_range_eV": 0.04, "absorption_of_a_small_sphere_in_water_um2_per_um3": {"400 to 700 nm": 7.4, "700 to 1350 nm": 2.5}, "mean_interband_ε2_from_800_to_2500_nm": 10}, "structure": {"cell": {"a": 3.184, "b": 11.17, "c": 4.99}, "sites": [["W", "4a", 0, 0.0934, 0], ["P", "4a", 0, 0.2994, 0.1986], ["P", "4a", 0, 0.4308, 0.8815]], "relaxed_in": "r²SCAN", "starting_structure": "a measured one from the Crystallography Open Database"}, "ground_state": {"method": "r²SCAN", "program": "dft", "energy_above_hull_meV_per_atom": 15, "magnetic_order": "none"}, "notes_on_the_results": {"notes": ["The free electrons' plasma energy is 2.37 eV (2.4 along a, 2.0 along b and 2.6 along c). The plasmon is given for light polarised along c, where the crystal conducts best. That polarisation's ε₁ first rises through zero at 0.50 eV, but with an ε₂ of 5.7 that is too damped to count as a plasmon. That polarisation has no plasmon up to 22 eV.", "Up to 8 eV, the mean ε₂ of the transitions between bands has local peaks of 20 at 2.4 eV and 20 at 5.2 eV. For light polarised along c, the ε₂ of the transitions between bands first reaches 1 at 0.60 eV.", "At 633 nm, depending on the polarisation, it reflects 49% along a, 43% along b and 46% along c, a contrast of 6 points.", "The absorption of a small sphere of it in water has no strong, clear peak between 0.5 and 5 eV, but rises to 22 μm² per μm³ by 5 eV. The sphere's plasmon needs ε₁ near −3.5 and a small ε₂.", "From 5.52 eV to 6.49 eV, ε₁ is negative for one polarisation and positive for another, and that is the widest of several such stretches. But to count as hyperbolic it has to be larger in size than ε₂ in both, and no such range is 0.05 eV wide. Within that stretch it comes nearest at 5.86 eV, where ε is 1.3 + 15i along a, −1.7 + 19i along b and −1.4 + 20i along c.", "The remaining notes are on the crystal's structure and ground state.", "The crystal lies 15 meV per atom above another structure of this formula, one from our own calculations in space group P-6m2."]}, "run_times": {"this_property": ["r²SCAN single point with independent-particle optics (6 atoms, 756 k-points, 38 empty bands): 29 min on 4 vCPUs (Intel Xeon)."]}}